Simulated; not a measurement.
{"formula": "BaIr2B2", "space_group": "I4/mmm", "property": "Seebeck coefficient against doping and temperature", "of": {"carriers": "electrons"}, "method": {"name": "Boltzmann equation at a constant relaxation time, on r²SCAN's bands with spin–orbit coupling", "program": "The DFT code and BoltzTraP2 26.3.1", "known_error": "In our tests on six undoped semimetals at 300 K, it had the wrong sign in four, and missed the measured coefficients by 9 to 177 μV/K. In later tests with the DFT code on ScAs and WSi₂, whose bands overlap by over 1 eV, it had the right signs, and missed their small coefficients by up to 7 μV/K. Our only test on a doped crystal whose bands overlap by over 0.1 eV in r²SCAN was Cu₃SbSe₄, which is really a semiconductor, and there it missed measured coefficients by up to 340 μV/K."}, "notes": ["Each mass is that of one parabolic band with as many electrons and the same conductivity or Seebeck coefficient. Those are of the electrons alone, and count the undoped crystal's own among them.", "The values without an axis are for grains of all orientations side by side.", "While one sign of carrier conducts, the coefficient depends on how the relaxation time changes with energy, and not on its length. The second set of values has scattering in proportion to the density of states, which in doped crystals missed measurements by more, nearly always falling short, and sometimes had the wrong sign. Among undoped semimetals it had the measured sign in CoSi, NbP, NbAs, TaAs and ScAs, but on r²SCAN's bands not in Fe₂VAl.", "Doping only moves the Fermi level in the static crystal's bands, which is crude at 10²¹ per cm³. Phonon drag and polarons are left out, and whether the crystal can be so doped or so heated isn't calculated."], "caution": "Some of these results are doubtful; see the notes after them.", "structure": {"cell": {"a": 3.936, "c": 11.466}, "sites": [["Ba", "2a", 0, 0, 0], ["Ir", "4d", 0, 0.5, 0.25], ["B", "4e", 0, 0, 0.3174]], "relaxed_in": "r²SCAN", "starting_structure": "a calculated one from the Materials Project"}, "values": {"net_doping_per_cm3": [1e+18, 1e+19, 1e+20, 1e+21], "seebeck_coefficient_microvolt_per_K": {"300 K": [5, 5, 6, 9], "600 K": [10, 10, 10, 8], "900 K": [10, 10, 10, 4]}, "seebeck_coefficient_with_scattering_by_density_of_states_microvolt_per_K": {"300 K": [3, 3, 4, 10], "600 K": [7, 7, 8, 15], "900 K": [9, 9, 9, 14]}, "seebeck_coefficient_by_axis_microvolt_per_K": {"a": {"300 K": [10, 10, 10, 15], "600 K": [19, 19, 19, 18], "900 K": [23, 23, 23, 18]}, "c": {"300 K": [-11, -11, -11, -9], "600 K": [-24, -23, -23, -22], "900 K": [-37, -37, -37, -36]}}, "conductivity_over_relaxation_time_1e18_per_ohm_m_s": {"300 K": [200, 200, 200, 180], "600 K": [200, 200, 200, 190], "900 K": [200, 200, 200, 190]}, "conductivity_over_relaxation_time_by_axis_1e18_per_ohm_m_s": {"a": {"300 K": [240, 240, 230, 200], "600 K": [230, 230, 230, 210], "900 K": [240, 240, 230, 220]}, "c": {"300 K": [130, 130, 130, 150], "600 K": [130, 130, 130, 150], "900 K": [130, 130, 130, 150]}}, "undoped_seebeck_coefficient_microvolt_per_K": {"300 K": 5, "600 K": 10, "900 K": 10}, "undoped_seebeck_coefficient_with_scattering_by_density_of_states_microvolt_per_K": {"300 K": 3, "600 K": 7, "900 K": 9}, "undoped_seebeck_coefficient_by_axis_microvolt_per_K": {"a": {"300 K": 10, "600 K": 19, "900 K": 23}, "c": {"300 K": -11, "600 K": -24, "900 K": -37}}, "undoped_conductivity_over_relaxation_time_1e18_per_ohm_m_s": {"300 K": 200, "600 K": 200, "900 K": 200}, "undoped_conductivity_over_relaxation_time_by_axis_1e18_per_ohm_m_s": {"a": {"300 K": 240, "600 K": 230, "900 K": 240}, "c": {"300 K": 130, "600 K": 130, "900 K": 130}}, "undoped_carriers_of_each_sign_per_cm3": {"300 K": 1.2e+21, "600 K": 1.3e+21, "900 K": 1.4e+21}, "fermi_level_above_the_conduction_band_bottom_eV": {"300 K": [0.58, 0.58, 0.58, 0.66], "600 K": [0.58, 0.58, 0.58, 0.66], "900 K": [0.58, 0.58, 0.58, 0.66]}, "conductivity_mass_in_electron_masses": {"300 K": [0.39, 0.39, 0.4, 0.44], "600 K": [0.4, 0.4, 0.41, 0.45], "900 K": [0.42, 0.42, 0.43, 0.46]}, "seebeck_mass_in_electron_masses": {"300 K": [0.68, 0.68, 0.68, 0.8], "600 K": [0.77, 0.77, 0.79, 0.98], "900 K": [0.88, 0.89, 0.9, 1.1]}, "overlap_of_these_bands_eV": 0.99}, "ground_state": {"method": "r²SCAN", "program": "dft", "energy_above_hull_meV_per_atom": 0, "magnetic_order": "none"}, "notes_on_the_results": {"notes": ["The undoped crystal's own electrons and holes change the coefficient by 10 μV/K or more up to 10²¹ per cm³ at 300 K, up to 10²¹ at 600 K and up to 10²¹ at 900 K, and the second set's often at heavier doping and lower temperature too. Those values, of which some even have their sign reversed, hang on the overlap, and on giving electrons and holes the same relaxation time. r²SCAN can close a real gap. HSE06 gives these bands no gap.", "The bands have an overlap of 0.99 eV, against an overlap of 0.83 eV without spin–orbit coupling. A narrow gap or an overlap can change much with the method, and these results with it.", "Within 0.3 eV of their bottom, the conduction bands have minima at a point near k = (0.41, 0.41, 0) (4 valleys). Here k is in the reciprocal axes of the conventional cell. Valleys with a barrier of under 15 meV between them count as one.", "BoltzTraP2 interpolated the bands from 795 k-points that symmetry leaves distinct, and misses further points in and around the overlap by about 2 meV.", "If the real crystal has a gap, even HSE06 may leave it too narrow or closed, since the structure was relaxed without one, which can move the bonds that set it.", "The undoped values hang on the overlap, and the coefficient above all on the assumption that electrons and holes have the same relaxation time.", "No doping that was calculated gives the coefficient the carriers' own sign, so they have no power factor."]}, "run_times": {"this_property": ["r²SCAN+SOC single point with band energies, 4 runs (5 atoms, 576 k-points): from 10 s (bands at 48 k-points) to 20 s (bands at 263 k-points) on 16 vCPUs (AMD EPYC), summing to 64 s.", "BoltzTraP2, band interpolation and Boltzmann transport (5 atoms, 7 bands, 795 irreducible k-points): 35 s on 4 vCPUs (AMD EPYC).", "BoltzTraP2, band interpolation and search for valleys (5 atoms, 7 bands, 795 irreducible k-points): 31 s on 4 vCPUs (AMD EPYC).", "Together these used 21 vCPU-minutes."]}}